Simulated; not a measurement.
{"formula": "AgCoO2", "space_group": "P6_3/mmc", "property": "point defect", "of": {"defect": "interstitial H"}, "method": {"name": "r²SCAN supercell at one k-point, searched from several starting structures in PBEsol, corrected for its size, and set against HSE06's band edges", "program": "VASP 6.6.1, with our DFT code for the band edges and the permittivity, and pydefect 0.10.1 for the correction", "known_error": "Hydrogen's levels were 0.07 eV from measured ones on average in eight semiconductors; formation energies were 0.5 eV off for Schottky and Frenkel pairs, nearly all in halides, and a like calculation of neutral oxygen vacancies was 0.8 eV off."}, "notes": ["Charges from +1 to −1 were calculated, in a supercell of 144 atoms whose images lie 8.6 Å apart. There, at one mean-value k-point, away from Γ, VASP relaxed 14 defect structures with PBEsol, and then, with r²SCAN, the best at each charge that the defect held. A relaxation stops, often at its first step in the second functional, once it is predicted to gain under 4 meV more in the first or 8 meV in the second, and that gain is counted. One that runs out of steps may have up to 50 meV left. The size correction (after Kumagai and Oba) uses a static permittivity of 11.2 to 13.1 by axis.", "H₂ and O₂ are taken as no richer than at 1000 K and 1 bar, and all else is at 0 K. Steam and hydrogen's other gaseous compounds are counted only as solids at 0 K, so in a crystal that hydrogen reduces easily the true formation energy is higher.", "The remaining notes are on the crystal's structure and ground state.", "r²SCAN puts Cu's and Ag's filled d levels too high, so such a compound's gap is typically 0.8 to 1.5 eV too narrow, and can close."], "caution": "Some of these results are doubtful; see the notes after them.", "values": {"host_band_gap_eV": 2.76, "stable_charges": [1, 0], "further_charges_may_be_stable": true, "transition_levels": [{"charges": "+1/0", "above_valence_band_eV": 2.08, "below_conduction_band_eV": 0.68}], "formation_energy_with_fermi_level_at_valence_band_top_eV": {"+1": 0.37, "0": 2.44}, "formation_energy_with_fermi_level_in_mid_gap_eV": 1.75, "growth_for_these_energies": {"favours_the_defect": "most", "chemical_potentials_from_elements_at_0_K_eV": {"H": -0.98}, "in_equilibrium_with": ["elemental Ag", "solid CoO₂H from the Materials Project"]}, "unpaired_electrons": {"+1": 0, "0": 1}, "capture_of_a_carrier": {"charge_before": 0, "captures": "hole", "zero_phonon_line_eV": 2.08, "relaxation_energy_eV": 0.5, "mean_phonon_energy_meV": null, "huang_rhys_factor": null, "classical_barrier_to_nonradiative_capture_eV": null, "emission_peak_if_radiative_eV": 1.58, "emission_width_at_300_K_eV": 0.38}}, "structure": {"cell": {"a": 2.859, "c": 24.565}, "sites": [["Ag", "2a", 0, 0, 0], ["Ag", "2c", "1/3", "2/3", 0.25], ["Co", "4f", "1/3", "2/3", 0.625], ["O", "4e", 0, 0, 0.0861], ["O", "4f", "1/3", "2/3", 0.1639]], "relaxed_in": "r²SCAN", "starting_structure": "a calculated one from the Materials Project"}, "ground_state": {"method": "r²SCAN", "program": "our DFT code", "energy_above_hull_meV_per_atom": 0, "magnetic_order": "none"}, "notes_on_the_results": {"notes": ["Aligned by the mean electrostatic potential, HSE06's valence-band top lies 1.18 eV below r²SCAN's, and its conduction-band bottom 0.53 eV above r²SCAN's, whose gap is 1.04 eV with the supercell's settings. Unless it is said below, a deep level stays put while those edges move, so its depth changes by that edge's shift.", "It isn't clear whether one of its orbitals shifts with a band edge from r²SCAN to HSE06, which leaves its acceptor level (between 2.12 and 2.76 eV above the valence-band top) unsettled.", "At a charge of +1, it has 1 O at 0.99 Å. At a charge of 0, with one unpaired electron and 42% of the atoms' spin on three Ag, one H and one Co, it has 3 Ag at 1.73 to 1.77 Å.", "From H₂ gas at 1000 K and 1 bar, whatever else that would form, H⁺ costs 0.10 eV with the Fermi level at the valence-band top.", "At a charge of 0 the defect can capture a hole from the valence-band top, which frees 2.08 eV. The atoms then rearrange, by 4.9 amu^½ Å in mass-weighted distance, and give 0.50 eV to phonons, so the emission peaks at 1.58 eV. An atom moves by 1.5 Å or more, so that distance is too long if a like site lies nearer. By the forces that set off that motion, the phonons' mean energy is 17 meV, and so the Huang–Rhys factor is 30. That makes the band 0.22 eV wide at half its height in the cold, and 0.38 eV at 300 K. The two states' parabolas cross 1.2 eV up, which is the classical barrier to capture without light. Any error in HSE06's gap passes into these energies. One pair of parabolas doesn't describe so long a move, so the phonons' energy, the Huang–Rhys factor and the barrier can't be trusted. In our tests in GaN, this method's emission peaks were 0.15 to 0.9 eV too low.", "These numbers aren't settled, and are only for information. With the Fermi level at the valence-band top, the formation energy came out at 5.62 eV at a charge of −1.", "Only its likeliest places were calculated, so a lower one may have been missed. Only the nearest neighbours are listed, so longer bonds may be left out. The host's Co may turn high-spin beside a defect, which wasn't sought, so lower states may have been missed. HSE06 may make the gap of a non-magnetic compound of Co far too wide, as it does pyrite's by over 1 eV, so levels may lie nearer one edge or both than is given. The edges' error also passes into the formation energies of charged states, and of those with a shallow or localised carrier."]}, "run_times": {"this_property": ["Our DFT code, r²SCAN single point (16 atoms, 64 k-points): 5 s on 4 vCPUs (AMD EPYC).", "Our DFT code, HSE06 single point with band energies (16 atoms, 200 k-points, bands at 4 k-points): 2.2 min on 16 vCPUs (Intel Xeon).", "Our DFT code, r²SCAN single point with band energies (16 atoms, 200 k-points, bands at 4 k-points): 9 s on 4 vCPUs (AMD EPYC).", "Our DFT code, r²SCAN DFPT Γ-point phonons, permittivity and Born charges with their ground state (16 atoms, 242 k-points, further k-points of its own for the field's response): 3.3 min on 16 vCPUs (Intel Xeon).", "pydefect, finite-size charge corrections, 21 runs: 2 to 4 s each on 4 vCPUs, summing to 51 s.", "Its runs, timed or not, include those on the perfect crystal, and any on an element, but not those behind its hull of competing phases."]}}